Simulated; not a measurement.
{"formula": "LaIrGa", "space_group": "Pnma", "property": "electric field gradients and quadrupole couplings", "method": {"name": "r²SCAN", "program": "dft", "known_error": "These runs use's own PAW data, which differ from the ground state's."}, "notes": ["The gradients are for atoms at rest. Vzz is the tensor's principal value of largest size. A coupling is the size of eQVzz/h, for the isotope's tabulated quadrupole moment Q (Stone, IAEA, INDC(NDS)-0833, 2021).", "Spin–orbit coupling is left out, which can move the gradients at and beside Ir. In our tests it moved some heavy elements' by next to nothing, and Bi's in Bi₂Se₃ by over half."], "caution": "Some of these results are doubtful; see the notes after them.", "structure": {"cell": {"a": 7.157, "b": 4.375, "c": 7.988}, "sites": [["La", "4c", 0.0311, 0.25, 0.188], ["Ir", "4c", 0.2786, 0.25, 0.8895], ["Ga", "4c", 0.1487, 0.25, 0.5687]], "relaxed_in": "r²SCAN", "starting_structure": "a calculated one from the Alexandria database"}, "values": {"sites": {"La": {"Vzz_1e21_V_per_m2": 5.46, "asymmetry": 0.1, "isotope": "139La", "quadrupole_coupling_size_MHz": 27.2, "highest_NQR_line_MHz": 5.82}, "Ir": {"Vzz_1e21_V_per_m2": 31.1, "asymmetry": 0.25, "Vzz_axis": "at 37° to its shortest bond (to Ga)", "isotope": "191Ir", "quadrupole_coupling_size_MHz": 614, "highest_NQR_line_MHz": 310}, "Ga": {"Vzz_1e21_V_per_m2": 3.79, "asymmetry": 0.99, "isotope": "69Ga", "quadrupole_coupling_size_MHz": 15.7, "highest_NQR_line_MHz": 9.03}}}, "ground_state": {"method": "r²SCAN", "program": "dft", "energy_above_hull_meV_per_atom": 0, "magnetic_order": "none"}, "notes_on_the_results": {"notes": ["By Löwdin's projections in the DFT code, Ir's d orbitals hold 8.11 electrons, and dxy + dx²−y² − (dxz + dyz)/2 − dz² is −0.03, with z along the axis of Vzz. These counts move charge from anions to cations, so they compare only between sites with like neighbours, and to about 0.03 electron. A positive imbalance makes Vzz more positive, but uneven p orbitals, which aren't counted, often outweigh it.", "The gradient at Ir is less sure than the known error says.", "At La and Ga, a coarser mesh of k-points may change the gradient by up to a quarter, or by 0.04 × 10²¹ V/m² where it is small.", "Where the asymmetry is near 1, Vzz's sign and axis say little."]}, "run_times": {"this_property": ["r²SCAN single point with electric field gradients (12 atoms, 756 k-points): 46 s on 4 vCPUs (Intel Xeon).", "r²SCAN single point with electric field gradients on a coarser k-mesh as a check (12 atoms, 360 k-points): 45 s on 4 vCPUs (Intel Xeon).", "r²SCAN single point (12 atoms, 360 k-points): 19 s on 16 vCPUs (AMD EPYC).", "Together these used 11 vCPU-minutes."]}}